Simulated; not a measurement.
{"formula": "SrCF", "space_group": "C2/m", "property": "refractive index and optical absorption", "method": {"name": "r²SCAN by independent particles, moved to HSE06's gap, without excitons, local fields, phonons or spin–orbit coupling", "program": "dft", "known_error": "In our tests on 54 crystals with direct gaps over 1.2 eV, it missed the refractive index measured below the gap by 3% on average, while Abbe numbers were about a quarter too high, and absorption near the edge was often only half the measured."}, "notes": ["Local fields, which are strong in a molecule or a molecular ion, would lower the index most along its bonds, and can halve the birefringence.", "The onsets rest on HSE06's gap, which is too narrow in such halides, and leave out excitons, which lower a real edge and so take back part of that error. In our tests on five, that gap lay from 1.5 eV under the measured edge of absorption to 0.3 above it.", "Coordinates of k are in the reciprocal axes of the conventional cell.", "The remaining notes are on the crystal's structure and ground state.", "The gap in r²SCAN is typically 20 to 30% too narrow, by our tests."], "structure": {"cell": {"a": 7.198, "b": 4.097, "c": 7.235, "beta": 95.52}, "sites": [["Sr", "4i", 0.1469, 0, 0.2676], ["C", "4i", 0.453, 0, 0.0682], ["F", "4i", 0.1775, 0, 0.613]], "relaxed_in": "r²SCAN", "starting_structure": "a calculated one from the Alexandria database"}, "values": {"refractive_index_at_long_wavelengths": 1.67, "electronic_permittivity": 2.8, "refractive_index_at_589_nm": 1.7, "refractive_index_at_589_nm_by_polarisation": {"at 40° from a": 1.64, "along b": 1.64, "at 35° from c": 1.81}, "birefringence_at_long_wavelengths": 0.155, "birefringence_at_589_nm": 0.172, "abbe_number": 39, "onset_of_direct_absorption_at_1_per_μm_eV": 5.66, "onset_above_band_gap_eV": 0.65, "onset_of_direct_absorption_at_10_per_μm_eV": 5.75, "direct_absorption_at_589_nm_per_μm": 0, "efficiency_of_an_ideal_solar_cell_0.5_μm_thick_by_direct_absorption_percent": 0.0}, "ground_state": {"method": "r²SCAN", "program": "dft", "energy_above_hull_meV_per_atom": 16, "magnetic_order": "none"}, "notes_on_the_results": {"notes": ["Every transition is moved up by 1.06 eV, which makes the least direct gap 5.20 eV, as in HSE06. The band gap in HSE06 is 5.01 eV, and without phonons nothing is absorbed between the two.", "The transition across r²SCAN's least direct gap, at the zone-boundary point k = (0.5, 0.5, 0), is forbidden or nearly so: its Kane energy 2|p|²/m is under 0.01 eV. The first transition at that point whose mean Kane energy is 1 eV or more lies 0.50 eV higher.", "Direct absorption that is under 1 per μm, but can still matter in a thick piece, begins at the least direct gap of 5.20 eV.", "Some polarisation reaches 1 per μm at 5.43 eV, and at 5.75 eV all of them do, a spread of 0.33 eV. The first polarisation lies along a and the last at 31° from c, 67° apart.", "Up to 12 eV, the mean ε₂, smoothed, has peaks of 2.4 at 6.1 eV, 1.9 at 7.2 eV, 3.0 at 8.3 eV and 3.3 at 9.4 eV."]}, "run_times": {"this_property": ["HSE06 single point with band energies (6 atoms, 50 k-points, bands at 4 k-points): 8 s on 16 vCPUs (AMD EPYC).", "r²SCAN single point with independent-particle optics, 2 runs (6 atoms, 160 k-points): 9 s (1 k-point for the optics, 23 empty bands) and 2.2 min (32 empty bands) on 4 vCPUs (AMD EPYC).", "Together these used 12 vCPU-minutes."]}}